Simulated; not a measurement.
{"formula": "K2CdAu4S4", "space_group": "Ibam", "property": "lattice thermal conductivity", "of": {"temperature_K": 600}, "method": {"name": "the phonons' Boltzmann equation with three-phonon, four-phonon and isotope scattering, and wave-like tunnelling between branches, on forces from r²SCAN", "program": "The DFT code, phono3py 4.13 and FourPhonon 1.3, with our own scripts for the force constants", "known_error": "In our tests near 300 K, some in PBEsol, crystals that were too anharmonic for this method or had imaginary modes came out at 0.3 to 4 times the measured value."}, "notes": ["An element's sites are numbered in the order in which the structure lists them.", "Wavevectors q are in the reciprocal axes of the conventional cell.", "The values leave out spin–orbit coupling.", "The remaining notes are on the crystal's structure and ground state.", "The gap in r²SCAN is typically 20 to 30% too narrow, by our tests.", "With spin–orbit coupling a gap in r²SCAN is usually too narrow, so it needn't be nearer the real one than the gap without."], "caution": "Some of these results are doubtful; see the notes after them.", "values": {"conductivity_W_per_m_K": null}, "structure": {"cell": {"a": 7.027, "b": 10.628, "c": 14.737}, "sites": [["K", "8j", 0.1632, 0.152, 0], ["Cd", "4a", 0, 0, 0.25], ["Au", "8e", 0.25, 0.25, 0.25], ["Au", "8i", 0, 0.5, 0.1363], ["S", "16k", 0.2177, 0.1117, 0.3703]], "relaxed_in": "r²SCAN", "starting_structure": "a measured one from the Crystallography Open Database"}, "ground_state": {"method": "r²SCAN", "program": "dft", "energy_above_hull_meV_per_atom": 0, "magnetic_order": "none"}, "notes_on_the_results": {"notes": ["The conductivity isn't settled, since in displacements as large as thermal motion's at 600 K the cubic forces are 33.6% of the harmonic ones, and we trust force constants of the lattice at rest only up to 30%. The fitted force constants give no imaginary phonon.", "Its phonons' widths are on average 12.5% of their frequencies, where we trust this perturbation theory only up to 8%. Without four-phonon scattering, whose calculated rates are unsure once they are so high, the mean width would be 6.1%. The solution itself came to 0.29 W/(m K), as a mean over directions. That and the figures below may be far off, and count as no values. In our tests, crystals that were too anharmonic mostly came out at 0.4 to 0.9 times their measured conductivities, but CuI at 4 times. The force constants were fitted to the forces in 64 randomly displaced supercells, with Born charges found by perturbation theory with r²SCAN.", "By direction, the solution came to 0.33 W/(m K) along a, 0.30 along b and 0.22 along c.", "The heat capacity is 1.63 MJ/(m³ K). In displacements as large as classical thermal motion's, the cubic forces are 34% of the harmonic ones. The strongest bonds set that figure, which says little of a loosely held atom. Over all the modes, most of which carry little heat, the phonons' widths are on average 12.5% of their frequencies, and would be 6.1% without four-phonon scattering. Four-phonon collisions make 42% of the scattering of those that carry the heat.", "Half of the heat is carried by phonons below 19 cm⁻¹, and nine tenths below 80, in a spectrum that reaches 359 and whose widest gap runs from 237 to 296. Half is carried by free paths of over 4.5 nm, in modes that hold 0.59% of the heat capacity. Half is carried by phonons that are faster than 1.00 km/s, and half by those that live longer than 4.4 ps. These medians follow whichever modes still carry the heat, so more scattering can raise them.", "By frequency, in steps of 20 cm⁻¹ from zero, the shares of the heat are 55, 24, 7, 4, 3 and 3%, with 4% above 120. By branch, counted from the lowest at each wavevector, the first 6 carry 20, 26, 21, 2, 2 and 2%, and the other 60 together 27%.", "These are the 8 modes with the largest shares of the heat on this mesh of 270 wavevectors, each with its number of equivalent wavevectors, its frequency, speed and lifetime, and their joint share: branch 3 at q = (0, 0, 1/3), ×2, 19 cm⁻¹, 2.2 km/s, 11 ps, 5.5%; branch 3 at q = (1/9, 0, 0), ×2, 14 cm⁻¹, 2.5 km/s, 11 ps, 4.3%; branch 2 at q = (1/9, 0, 1/3), ×4, 12 cm⁻¹, 1.2 km/s, 19 ps, 4.0%; branch 3 at q = (0, 1/5, 0), ×2, 14 cm⁻¹, 2.2 km/s, 9.0 ps, 3.4%; branch 2 at q = (1/9, 1/5, 1/3), ×8, 14 cm⁻¹, 1.2 km/s, 8.9 ps, 3.2%; branch 3 at q = (1/9, 1/5, 0), ×4, 20 cm⁻¹, 2.3 km/s, 4.5 ps, 3.0%; branch 2 at q = (1/9, 0, 0), ×2, 7 cm⁻¹, 1.2 km/s, 31 ps, 2.8%; branch 1 at q = (0, 1/5, 0), ×2, 8 cm⁻¹, 1.2 km/s, 20 ps, 2.4%. The modes nearest Γ also stand for the longer waves that the mesh misses, so their shares, and those of the lowest frequencies, depend on the mesh. The four-phonon rates are sampled at random, so the lifetime and share of a mode that is scattered mostly that way can be far off.", "It would be 42% higher without four-phonon scattering, the same with one isotope of each element, and the same by relaxation times. Tunnelling between modes gives 56% of it, or 0.16 W/(m K), which is left out of the shares of the heat above. Our own correction for the longest sound waves, which phono3py's mesh samples poorly, gives 7% of the conductivity. In grains of 100 nm, whose walls scatter every phonon, it is 0.27 W/(m K), or 93% as much. That includes 0.16 W/(m K) of tunnelling, which was calculated again with the walls' scattering added to the modes' widths. Of the heat in those grains, tunnelling aside, half is carried below 19 cm⁻¹ and nine tenths below 84, and the lowest three branches carry 64%. With tunnelling, the conductivity within such a grain is 0.31 W/(m K) along a, 0.29 along b and 0.21 along c. Tunnelling isn't calculated again for the mean values without four-phonon scattering and with one isotope of each element, but is held at 0.16 W/(m K).", "By the fitted force constants, the lowest optical mode at Γ is 27 cm⁻¹, moving the atoms mostly along b, with 88% of its kinetic energy on Au (47% on Au2 and 41% on Au1); and the lowest mode of the waves that double the cell, at the zone-boundary point q = (0, 0, 1), is 15 cm⁻¹, with 83% of its kinetic energy on Au (49% on Au1 and 35% on Au2) and 12% on S. Under 40 cm⁻¹ the fit can be off by tens of cm⁻¹, and can hide a weak instability. A mode can be low because its atoms are heavy, so these shares needn't show which atom is held most loosely.", "At 600 K its phonons are strongly damped. Heat then also shifts their frequencies, which is left out, and can change the value by a third or more.", "A separate calculation of its harmonic spectrum, by frozen waves, found no imaginary mode at its own wavevectors.", "The remaining notes are on the crystal's structure and ground state.", "The ground state's band edges weren't searched for again with spin–orbit coupling, so its gap with that may be too wide."]}, "run_times": {"this_property": ["Drawing of randomly displaced supercells: 2 s on 4 vCPUs (Intel Xeon).", "r²SCAN single point, 68 runs: from 9 s (66 atoms, 4 k-points) to 80 s (110 atoms, 9 k-points) on 16 vCPUs, summing to 27 min.", "r²SCAN DFPT permittivity and Born charges with their ground state (22 atoms, 32 k-points, further k-points of its own for the field's response): 45 s on 16 vCPUs (AMD EPYC).", "phono3py and FourPhonon, phonon Boltzmann transport with three-phonon scattering and randomly sampled four-phonon processes, after a fit of force constants to given forces (22 atoms, 270 three-phonon q-points): 3.1 min on 16 vCPUs (Intel Xeon).", "Together these used 8.3 vCPU-hours."]}}